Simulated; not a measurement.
{"formula": "Mg3NbFe8", "space_group": "R3m", "property": "relaxed structure and formation energy", "method": {"name": "r²SCAN", "program": "dft", "known_error": "On magnetic metals in our tests, it missed measured formation enthalpies by 0.08 eV per atom and volumes by 2% on average. Its competing phases and elements may have used any of our builds. Put on one zero, their energies agreed within 0.13 meV per atom in nine of ten, but about one magnetic run in fifty ended in another state."}, "notes": ["A learned potential took the relaxation's first steps, and DFT finished it. No distortion of lower symmetry was looked for, except any that an order of spins or orbitals brings, so the crystal may be unstable against one.", "The hull is built from a list of measured and predicted phases of these elements, in the same method. Most of those were relaxed by a learned potential and then loosely by DFT, which in a few left the potential's cell as it was.", "In our tests the cohesive energies of 22 transition metals missed by 0.4 eV per atom on average, and a compound carries its elements' errors in proportion.", "The states at the Fermi level are averaged over about 0.1 eV.", "A label such as Mg1 counts that element's sites, in the structure's order.", "The formation energy is relative to hcp Mg, bcc Nb and ferromagnetic bcc Fe.", "Our list of phases has no other structure of this formula, so none was compared.", "r²SCAN puts the magnetic metals Cr, Fe and Co too low in energy beside many of their compounds, so one that has been made can seem unstable, most of all where that element is among its competing phases. In our tests, the formation energies of CoSb, Co₂P, Zr₂Co, HfCo₂, FeGe, FeSi and Cr₃Si lay about 0.1 to 0.2 eV per atom above measured ones, but those of Pt's alloys with Cr or Fe (CrPt₃, FePt, FePt₃ and Fe₃Pt) lay about as far below.", "r²SCAN can give a metal moments that are too large, or that the real one lacks, and can choose the wrong order."], "values": {"formation_energy_eV_per_atom": 0.097, "energy_above_hull_meV_per_atom": 106, "cohesive_energy_eV_per_atom": 3.98, "band_gap_eV": 0.0, "states_at_fermi_level_per_eV_per_atom": 0.65, "unenhanced_sommerfeld_coefficient_mJ_per_K2_per_mol_of_atoms": 1.54, "density_g_per_cm3": 6.05, "volume_Å3_per_atom": 14.02, "magnetic_order": "ferrimagnetic", "kind_of_order_is_decided_in_this_method": true, "net_moment_μB_per_formula_unit": 17.39, "dimensions_of_bonding": 3, "is_polar": true, "nearest_neighbours_Å": {"Fe–Fe": 2.44, "Mg–Fe": 2.86, "Nb–Fe": 2.86}, "neighbours": {"Mg1": "12 Fe (6 at 2.86, 3 at 2.87 and 3 at 2.89 Å), 1 Mg at 3.01 Å and 3 Nb at 3.02 Å", "Mg2": "12 Fe (3 at 2.88 and 9 at 2.90 Å) and 4 Mg (3 at 3.00 and 1 at 3.01 Å)", "Mg3": "12 Fe (3 at 2.88, 3 at 2.89 and 6 at 2.90 Å), 3 Mg at 3.00 Å and 1 Nb at 3.00 Å", "Nb": "12 Fe (6 at 2.86, 3 at 2.87 and 3 at 2.89 Å) and 4 Mg (1 at 3.00 and 3 at 3.02 Å)", "Fe1": "6 Fe at 2.44 Å, 3 Nb at 2.89 Å and 3 Mg at 2.89 Å [icosahedron]", "Fe2": "6 Fe (3 at 2.46 and 3 at 2.49 Å) and 6 Mg at 2.88 Å [icosahedron]", "Fe3": "6 Fe at 2.44 to 2.47 Å, 2 Nb at 2.86 Å and 4 Mg (1 at 2.87 and 3 at 2.90 Å) [icosahedron]", "Fe4": "6 Fe at 2.44 to 2.49 Å, 5 Mg (2 at 2.86, 1 at 2.89 and 2 at 2.90 Å) and 1 Nb at 2.87 Å [icosahedron]"}, "lowest_mixture_of_other_formulas": [{"formula": "NbFe5", "space_group": "F-43m", "share_of_atoms": 0.5, "formation_energy_eV_per_atom": -0.019, "structure_is_from": "Alexandria"}, {"formula": "Fe", "share_of_atoms": 0.25}, {"formula": "Mg", "share_of_atoms": 0.25}], "energy_above_that_mixture_meV_per_atom": 106}, "structure": {"cell": {"a": 4.92, "c": 24.078}, "sites": [["Mg", "3a", 0, 0, 0], ["Mg", "3a", 0, 0, 0.1249], ["Mg", "3a", 0, 0, 0.4989], ["Nb", "3a", 0, 0, 0.6237], ["Fe", "3a", 0, 0, 0.3117], ["Fe", "3a", 0, 0, 0.8124], ["Fe", "9b", 0.166, 0.834, 0.8962], ["Fe", "9b", 0.1672, 0.8328, 0.3942]], "relaxed_in": "r²SCAN", "before_relaxation": {"source": "a calculated one from the Alexandria database", "space_group": "R3m", "cell": {"a": 4.858, "c": 23.716}, "sites": [["Mg", "3a", 0, 0, 0], ["Mg", "3a", 0, 0, 0.1243], ["Mg", "3a", 0, 0, 0.4979], ["Nb", "3a", 0, 0, 0.623], ["Fe", "3a", 0, 0, 0.3113], ["Fe", "3a", 0, 0, 0.8116], ["Fe", "9b", 0.1655, 0.8345, 0.8957], ["Fe", "9b", 0.1668, 0.8332, 0.3935]]}}, "run_times": {"relaxation_and_ground_state": ["The learned potential PET-OMat, first guess at the structure, which DFT may not use (12 atoms): 14 s on 4 vCPUs (AMD EPYC).", "r²SCAN single point (12 atoms, 64 k-points, spin-polarised): 52 s on 4 vCPUs (Intel Xeon).", "r²SCAN relaxation, 4 runs (spin-polarised): from 18 s to 40 s (both of those: 12 atoms, 256 k-points, 6 steps) on 16 vCPUs (AMD EPYC), summing to 1.8 min.", "r²SCAN single point, 15 runs (12 atoms, 196 k-points, light settings): from 13 s to 1.7 min (spin-polarised) on 4 vCPUs (Intel Xeon), summing to 9.0 min.", "r²SCAN single point, 45 runs (spin-polarised): from 7 s (24 atoms, 98 k-points, light settings) to 39 s (12 atoms, 196 k-points, light settings) on 16 vCPUs, summing to 11 min.", "r²SCAN single point with band energies (12 atoms, 512 k-points, bands at 150 k-points, spin-polarised): 28 s on 16 vCPUs (AMD EPYC).", "Together these used 4.3 vCPU-hours."]}}